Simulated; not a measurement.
{"formula": "Si3N4", "space_group": "P6_3/m", "property": "point defect", "of": {"defect": "In on Si's site"}, "method": {"name": "DD-RSH-CAM supercell at one k-point, with the atoms relaxed from where r²SCAN left them after a search in PBEsol, and corrected for its size, with r²SCAN's changes of energy in a larger supercell of 168 atoms", "program": "VASP 6.6.1, with our DFT code for the band gap and the permittivities, and pydefect 0.10.1 for the correction", "known_error": "Four deep acceptors' levels were 0.4 to 1.2 eV deeper than measured; those tests had no larger supercell and no relaxation in the hybrid. This method failed a later check on impurities of many sorts, though it would have passed without the cases in Ge. It missed 6 of 24 measured levels, and we allowed at most a fifth. With each missed one put at a band edge, it was off by 19% of the gap on average, and a guess of mid-gap by 28%. That leaves out 82 more, which it hadn't settled or hadn't been run for. Of the 17 in hosts other than Ge it missed 3, and was off by 14%, against that guess's 25%."}, "notes": ["No charge more negative than −1 was calculated, so any level at which this In takes electrons into its own s shell is missing. Only the nearest neighbours are listed, so longer bonds may be left out.", "The remaining notes are on the crystal's structure and ground state.", "The gap in r²SCAN is typically 20 to 30% too narrow, by our tests."], "structure": {"cell": {"a": 7.606, "c": 2.906}, "sites": [["Si", "6h", 0.1755, 0.4061, 0.25], ["N", "2c", "1/3", "2/3", 0.25], ["N", "6h", 0.3303, 0.2991, 0.25]], "relaxed_in": "r²SCAN", "starting_structure": "a measured one from the Crystallography Open Database"}, "values": {"host_band_gap_eV": 6.92, "stable_charges": [0, -1], "further_charges_may_be_stable": true, "transition_levels": [{"charges": "0/-1", "above_valence_band_eV": 1.44, "below_conduction_band_eV": 5.48}], "capture_of_a_carrier": {"charge_before": 0, "captures": "electron", "zero_phonon_line_eV": 5.48, "relaxation_energy_eV": 0.99, "mean_phonon_energy_meV": 87, "huang_rhys_factor": 11.5, "classical_barrier_to_nonradiative_capture_eV": 5.05, "emission_peak_if_radiative_eV": 4.48, "emission_width_at_300_K_eV": 0.72}}, "ground_state": {"method": "r²SCAN", "program": "our DFT code", "energy_above_hull_meV_per_atom": 0, "magnetic_order": "none"}, "notes_on_the_results": {"notes": ["Charges from +1 to −1 were calculated, in a supercell of 84 atoms whose images lie 9.6 Å apart. There, at one mean-value k-point, away from Γ, VASP relaxed 13 defect structures with PBEsol, and then, with r²SCAN, the best at each charge that the defect held. A relaxation stops, often at its first step in the second functional, once it is predicted to gain under 4 meV more in the first or 8 meV in the second, and that gain is counted. One that runs out of steps may have up to 50 meV left. The size correction (after Kumagai and Oba) uses a static permittivity of 7.7.", "VASP then relaxed the perfect cell and four of the defect's structures in DD-RSH-CAM, on the same lattice. The perfect cell's atoms moved by up to 0.01 Å, which gained 0.00 eV, and the defect's structures were given the same moves beforehand. The valence-band top is the perfect cell's highest level, moved by r²SCAN's step from its k-point to the true top. The gap of 6.92 eV is DD-RSH-CAM's by our DFT code on r²SCAN's structure, plus the 0.01 eV by which relaxing widened it at the cell's k-point. DD-RSH-CAM's share of exact exchange falls from 100% at short range to 25% at long range, which is the inverse of the crystal's electronic permittivity, and is half way between at 0.3 Å.", "With r²SCAN, VASP also relaxed the states that are stable or nearly so in a larger supercell, of 168 atoms whose images lie 13.2 Å apart, and corrected them likewise. That changed their energies by −0.02 eV at 0 and −0.04 eV at −1. DD-RSH-CAM wasn't run in that cell, and its energies at those charges are given the same changes.", "As the Fermi level rises through the gap, the defect's charge goes from 0 to −1. (0/−1) lies 1.44 eV above the valence-band top and 5.48 eV below the conduction-band bottom. No positive state was found to be stable in the gap (but no starting structure put a second hole into the first one's distortion).", "Counting from the valence-band top, the study from r²SCAN's energies, in HSE06's gap of 5.8 eV, has (0/−1) at 1.05 eV. That puts (0/−1) 4.72 eV below HSE06's conduction-band bottom. That study's energy at a charge of 0 isn't plain r²SCAN's, whose self-interaction tends to spread a carrier. The trapped hole's energy is taken from its orbital, as calculated in the same structure without that carrier.", "At a charge of −1, it has 4 N at 2.02 Å, where Si had 4 N at 1.73 Å. At a charge of 0, with one unpaired electron and 70% of the atoms' spin on one N, it has 4 N at 2.00 to 2.10 Å, where Si had 4 N at 1.73 Å.", "At a charge of +1 the run of a structure that isn't among the stable ones in r²SCAN didn't finish soundly, and is left out.", "The defect's own relaxation in DD-RSH-CAM gained 0.07 eV at 0 and 0.03 eV at −1. With self-interaction taken out, the study in r²SCAN traps a hole 1.05 eV from the valence-band top, at a charge of 0. Methods can differ by half an eV or more on such a carrier, even on one structure.", "At a charge of 0 the defect can capture an electron from the conduction-band bottom, which frees 5.48 eV. The atoms then move, by 1.5 amu^½ Å in mass-weighted distance, and give 0.99 eV to phonons, so the emission peaks at 4.48 eV. Of that relaxation, 0.24 eV is the correction for the cell's size, mostly for the ions' polarisation beyond it. The motion and its forces are only those within the cell. By the forces that set off that motion, the phonons' mean energy is 87 meV, and so the Huang–Rhys factor is 11. That makes the band 0.69 eV wide at half its height in the cold, and 0.72 eV at 300 K. The two states' parabolas cross 5.0 eV up, which is the classical barrier to capture without light. Any error in DD-RSH-CAM's gap passes into these energies. Stiff modes rule the phonons' mean energy, so the Huang–Rhys factor is a lower bound. This hybrid's light wasn't checked against measurement.", "The functionals r²SCAN, HSE06 and DD-RSH-CAM agree that this defect can turn negative (an acceptor level), and that it is stable at a charge of 0 and −1. A level counts here however deep it is, and needn't dope the crystal. Further charges may be stable in each. The one level that can be compared is (0/−1): r²SCAN, HSE06 and DD-RSH-CAM put it 18%, 12% and 21% of the way up their gaps, and differ by 9% of the gap. These results aren't independent: each hybrid starts from r²SCAN's structures and spins and tries no other charge, and r²SCAN takes HSE06's band edges.", "Across a series of dopants on Si's site in this crystal, r²SCAN, HSE06 and DD-RSH-CAM mostly agree on the trend of the levels that all three give as values. Among 17 dopants, 121 pairs of those levels have the same charges and lie at least 5% of the gap apart in some functional, and all three put 120 of these pairs in the same order. That leaves out any level that one of them doesn't settle, on which they may agree less. On whether a dopant can turn positive, negative, both or neither anywhere in the gap, they agree for 11 of the 12 whose stable charges all three give."]}, "run_times": {"this_property": ["Our DFT code, r²SCAN DFPT permittivity and Born charges with their ground state (14 atoms, 72 k-points, further k-points of its own for the field's response): 6 s on 16 vCPUs (Intel Xeon).", "Our DFT code, RPA@r²SCAN dielectric matrix at one q-point with its ground state (14 atoms, 3 k-points, 1,307 empty bands, 150 eV screening cutoff): 10 s on 16 vCPUs (AMD EPYC).", "Our DFT code, DD-RSH-CAM single point (14 atoms, 63 k-points): 14 s on 16 vCPUs (AMD EPYC).", "Our DFT code, DD-RSH-CAM's screened stand-in single point with band energies (14 atoms, 63 k-points, bands at 6 k-points): 41 s on 16 vCPUs (AMD EPYC).", "Our DFT code, r²SCAN single point (14 atoms, 72 k-points): 5 s on 4 vCPUs (AMD EPYC).", "Our DFT code, HSE06 single point with band energies (14 atoms, 63 k-points, bands at 6 k-points): 34 s on 16 vCPUs (AMD EPYC).", "Our DFT code, r²SCAN single point with band energies (14 atoms, 160 k-points, bands at 4 k-points): 6 s on 4 vCPUs (AMD EPYC).", "Our DFT code, r²SCAN DFPT Γ-point phonons, permittivity and Born charges with their ground state (14 atoms, 72 k-points, further k-points of its own for the field's response): 18 s on 16 vCPUs (AMD EPYC).", "pydefect, finite-size charge corrections, 24 runs: 2 to 5 s each on 4 vCPUs, summing to 77 s.", "Its runs, timed or not, include those on the perfect crystal, and the semilocal search for the defect's structures."]}}